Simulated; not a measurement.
{"formula": "Mg2AuAlSe4", "space_group": "I-42m", "property": "electric field gradients and quadrupole couplings", "method": {"name": "r²SCAN+rVV10", "program": "dft", "known_error": "These runs use's own PAW data, which differ from the ground state's."}, "notes": ["The gradients are for atoms at rest. Vzz is the tensor's principal value of largest size. A coupling is the size of eQVzz/h, for the isotope's tabulated quadrupole moment Q (Stone, IAEA, INDC(NDS)-0833, 2021).", "Spin–orbit coupling is left out, which can move the gradients at and beside Au. In our tests it moved some heavy elements' by next to nothing, and Bi's in Bi₂Se₃ by over half.", "The remaining notes are on the crystal's structure and ground state.", "The gap in r²SCAN+rVV10 is typically 20 to 30% too narrow, by our tests."], "structure": {"cell": {"a": 5.92, "c": 11.374}, "sites": [["Mg", "4d", 0, 0.5, 0.25], ["Au", "2a", 0, 0, 0], ["Al", "2b", 0, 0, 0.5], ["Se", "8i", 0.2324, 0.2324, 0.3783]], "relaxed_in": "r²SCAN+rVV10", "starting_structure": "a calculated one from the Alexandria database"}, "values": {"sites": {"Mg": {"Vzz_1e21_V_per_m2": 0.071, "asymmetry": 0.0, "isotope": "25Mg", "quadrupole_coupling_size_MHz": 0.344, "highest_NQR_line_MHz": 0.103}, "Au": {"Vzz_1e21_V_per_m2": 7.85, "asymmetry": 0.0, "Vzz_axis": "along c", "isotope": "197Au", "quadrupole_coupling_size_MHz": 104, "highest_NQR_line_MHz": 51.9}, "Al": {"Vzz_1e21_V_per_m2": -0.25, "asymmetry": 0.0, "isotope": "27Al", "quadrupole_coupling_size_MHz": 0.887, "highest_NQR_line_MHz": 0.266}, "Se": {"Vzz_1e21_V_per_m2": 10.1, "asymmetry": 0.75}}}, "ground_state": {"method": "r²SCAN+rVV10", "program": "dft", "energy_above_hull_meV_per_atom": 74, "magnetic_order": "none"}, "notes_on_the_results": {"notes": ["By Löwdin's projections in the DFT code, Au's d orbitals hold 9.86 electrons, and dxy + dx²−y² − (dxz + dyz)/2 − dz² is +0.01, with z along the axis of Vzz. These counts move charge from anions to cations, so they compare only between sites with like neighbours, and to about 0.03 electron. A positive imbalance makes Vzz more positive, but uneven p orbitals, which aren't counted, often outweigh it.", "The gradient at Au is less sure than the known error says. Those of linear gold(I) were 11 to 38% too small, and those of square-planar gold(III) up to 1.9 mm/s off, most of all where the measured one is near zero."]}, "run_times": {"this_property": ["r²SCAN+rVV10 single point with electric field gradients (8 atoms, 200 k-points): 17 s on 4 vCPUs (Intel Xeon).", "r²SCAN+rVV10 single point (8 atoms, 200 k-points): 22 s on 4 vCPUs (AMD EPYC).", "Together these used 2.6 vCPU-minutes."]}}